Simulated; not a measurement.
{"step": "Zr(CH3O)(MeCp)2(CH3)* → Zr(CH3O)(MeCp)(CH3)* + (MeCp)*", "abbreviations": {"MeCp": "methylcyclopentadienyl, C6H7"}, "face": "ZrSi₂(021)", "about": "Part of a network of reactions for the thermal atomic layer deposition of ZrSi2 on itself. The slab was cut from the crystal at rev-vdW-DF2's lattice (a = 3.698, b = 14.789, c = 3.674 Å), and is 8.9 Å thick, with its lowest 56% of atoms held and Si outermost. In rev-vdW-DF2 it had the lowest surface energy, by only 2.8%, of 36 endings of 9 low-index faces that aren't polar, each in its smallest cell, at chemical potentials midway between those of the film's equilibria with its two neighbouring solids. In rev-vdW-DF2's tests of this slab with Cl, CO and an adatom, a finer k-mesh than the energies' moved an energy of adsorption by up to 0.02 eV (1.3%), a wider cell (where the site was the same) by 0.03 eV (2.3%), and more held layers by 0.10 eV (7.1%), where the percentages are of those energies' mean size. By rev-vdW-DF2's static energies this ending would take up more Si even at the film's Si-poor limit, so a lone fragment here binds to a face that would probably be partly covered.", "method": "Plane-wave PAW DFT in our DFT code. rev-vdW-DF2 made the structures and vibrations, from starts that learned potentials proposed, and r²SCAN+rVV10, optB88-vdW and RPBE are single points on those structures. optB88-vdW is close kin to rev-vdW-DF2, so their agreement shows little, and RPBE has no dispersion, so it binds large fragments too weakly. A star marks what is adsorbed. Each fragment is alone in its cell on a clean face, where a film that grows is crowded and rough. Energies are electronic, with no zero-point energy unless they say so. The slab is Zr30Si60, with its lowest 50 atoms held, in a cell of 1.53 nm² by 30 Å, with a dipole correction. Its k-mesh is 2×2 shifted for structures and 2×2 shifted for energies, which are extrapolated from a Gaussian smearing of 0.2 eV. Each energy had a search for lower electronic states. rev-vdW-DF2's also tested for a magnet, and the other methods have spin only where it found one. Wavenumbers are with the slab held still, so by the reduced mass the stretch of a bond to one of its atoms is too low, by up to about half where that atom is much the lighter. Reactants and products are each at their lowest found, and apart, from runs that aren't among those timed here. For a metal complex that any cycle doses, a whole silane, H2, O2, O3 and N2O, that is only among the forms in which it lands from the gas. Free molecules and solids were relaxed in rev-vdW-DF2 too, in cells and meshes of their own, and each method has one cutoff for them and the slab. Atoms count as bonded within 1.22 times the sum of their covalent radii plus 0.1 Å, and hollows of different stacking aren't told apart.", "search": "The learned potential PET-MAD began 64 scans, and refined the lowest, which it also tried at 24 other places. Another learned potential climbed from 32 copies of the lowest tops. DFT tried 3 of the lowest paths, and a lower one may exist. Moves between sites and conformers are taken to be faster than the step. One calculator jumped between all these structures, which is the likely cause of any warning on its trajectory's energy.", "known_errors": ["Against 15 barriers of small molecules on Ru, Rh, Ir and NiAl, derived from measurements (three are those of functionals that match molecular beams, one of them RPBE), the mean absolute error was 0.41 eV (46% of the mean size) in rev-vdW-DF2, 0.50 (55%) in r²SCAN+rVV10, 0.35 (39%) in optB88-vdW and 0.16 (18%) in RPBE. On average rev-vdW-DF2 put the 7 from the gas 0.56 eV (77%) too low, the 5 splittings on the surface 0.29 eV (31%) too low and the 3 recombinations 0.28 eV (22%) too high. In rev-vdW-DF2, 29 differences between them of over 0.2 eV (0.87 on average) were 58% off, and 86% had the right sign. So rev-vdW-DF2 missed our pass mark (0.2 eV and 25%, with differences under 50% off and 85% right in sign). RPBE met it. Trends between faces are barely tested. No measured case had a halogen, a precursor or a large ligand, or was on Mo or a silicide.", "In all 26 whole reactions that were checked against tabulated enthalpies (of metal halides, carbonyls and RuO₄), all four methods put the way from the gaseous precursor to the film too far uphill, by a mean 1.6 to 1.9 eV a molecule (47% to 57% of the mean size). Their spread doesn't show this error, and how it's shared among the steps is unknown.", "A random 162 steps were searched again on PET-MAD alone, about three times as hard and from another seed. In rev-vdW-DF2 its top was over 0.1 eV lower (about 14% of a typical barrier) in 24, and that much higher in 11. Only 10 of the lower ones were converged saddles that lead to the products, and those were at most 0.5 eV lower.", "As a test of the program alone, VASP made r²SCAN+rVV10 single points on the same structures for 1099 steps of smaller fragments without spin. Its barriers differed from our DFT code's by a mean 0.004 eV (0.6% of their mean size), and by at most 0.03."], "outcome": "The top is a saddle that was converged on DFT's forces, with a negative curvature along its mode. DFT relaxations from its two sides gave the structures before and after it. Those could stop at 0.05 eV/Å, so either may be a shelf and no true minimum. The saddle's mode hardly changes the reacting Zr–C distance, so it's mainly another motion, such as a turn, a slide or an approach to the slab.", "top_above_the_reactants_eV": {"rev-vdW-DF2": 1.77, "r²SCAN+rVV10": 1.9, "optB88-vdW": 1.77, "RPBE": 2.52, "range": "0.75 eV, 38% of their mean size (0.13 eV without RPBE)"}, "top_above_the_free_molecule_eV": {"rev-vdW-DF2": 0.35, "r²SCAN+rVV10": 0.28, "optB88-vdW": 0.27, "RPBE": 2.58, "range": "2.31 eV, 266% of their mean size (0.08 eV without RPBE)", "signs": "agree"}, "reaction_energy_eV": {"rev-vdW-DF2": -0.73, "r²SCAN+rVV10": -0.64, "optB88-vdW": -0.62, "RPBE": 0.18, "range": "0.91 eV, 168% of their mean size (0.11 eV without RPBE)", "signs": "differ, but only by RPBE's"}, "rates": {"about": "By transition-state theory, at kT/h over the highest in free energy of the top and the two sides, with no tunnelling, diffusion or count of equivalent paths. Where two fragments meet, a constant is per site, and is to be multiplied by both coverages. The adsorbate's atoms vibrate harmonically on a rigid slab, with imaginary modes and those under 50 cm⁻¹ raised to that, which understates the entropy of what is loosely bound.", "°C": [200, 300, 400], "forward": {"rev-vdW-DF2_zero_point_change_to_the_top_eV": -0.07, "rev-vdW-DF2_prefactor_over_the_top_at_300_°C_per_s": "3.1e+11", "log10_rate_constant_per_s": {"rev-vdW-DF2": [-6.6, -3.4, -1.2], "r²SCAN+rVV10": [-8.0, -4.6, -2.2], "optB88-vdW": [-6.6, -3.5, -1.2], "RPBE": [-14.6, -10.1, -6.8], "range": [8.0, 6.7, 5.6], "range_without_RPBE": [1.4, 1.2, 1.0]}}, "backward": {"rev-vdW-DF2_zero_point_change_to_the_top_eV": 0.0, "rev-vdW-DF2_prefactor_over_the_top_at_300_°C_per_s": "1.2e+12", "log10_rate_constant_per_s": {"rev-vdW-DF2": [-14.4, -9.8, -6.6], "r²SCAN+rVV10": [-14.9, -10.2, -6.9], "optB88-vdW": [-13.4, -8.9, -5.8], "RPBE": [-12.8, -8.5, -5.4], "range": [2.1, 1.7, 1.5], "range_without_RPBE": [1.5, 1.3, 1.1]}}, "from_the_gas": {"about": "Of an ideal gas that is trapped at every collision, and then either leaves or takes this step, on 15 sites a nm².", "collisions_per_site_and_s_at_10_Pa": [4700.0, 4300.0, 3900.0], "log10_chance_per_collision": {"rev-vdW-DF2": [-11.8, -11.0, -10.5], "r²SCAN+rVV10": [-11.0, -10.4, -10.0], "optB88-vdW": [-10.9, -10.4, -9.9], "RPBE": [-35.5, -30.7, -27.2], "range": [24.6, 20.3, 17.3], "range_without_RPBE": [0.9, 0.6, 0.6]}}}, "in_rev-vdW-DF2": {"apart": {"Zr(CH3O)(MeCp)2(CH3)*": "C to 1 Si and 1 Zr; H to 1 Zr", "Zr(CH3O)(MeCp)(CH3)*": "Zr to 3 Si and 3 Zr; C to 1 Zr; H to 1 Zr; O to 1 Zr", "(MeCp)*": "C to 1 Zr; C to 1 Si"}, "along_the_path": {"before": {"eV_against_the_top_on_the_structures_mesh": -1.24, "parting_Zr1–C11_Å": 2.59, "bonded": "Zr to 1 Si and 1 Zr; O to 1 Zr"}, "top": {"eV_against_the_top_on_the_structures_mesh": 0.0, "parting_Zr1–C11_Å": 2.53, "bonded": "Zr to 1 Si; C to 1 Si; H to 1 Zr; O to 1 Zr"}, "after": {"eV_against_the_top_on_the_structures_mesh": -1.61, "parting_Zr1–C11_Å": 4.78, "bonded": "Zr to 2 Si and 2 Zr; C to 1 Si (×2); O to 1 Zr"}}, "at_the_top": {"bonds_to_the_slab_Å": {"Zr1–Si(s)": [2.99], "C13–Si(s)": [2.07], "H14–Zr(s)": [2.16], "O36–Zr(s)": [2.26]}, "own_bonds_Å": {"Zr1–C2": 2.31, "C6–C10": 1.49, "Zr1–C11": 2.53, "C10–C11": 1.39, "Zr1–C13": 2.77, "C11–C13": 1.5, "Zr1–H14": 2.32, "C13–H14": 1.17, "C13–C15": 1.47, "C10–C17": 1.45, "C15–C17": 1.38, "Zr1–C23": 2.63, "C19–C23": 1.5, "Zr1–C24": 2.55, "C23–C24": 1.42, "Zr1–C26": 2.5, "C24–C26": 1.43, "Zr1–C28": 2.52, "C26–C28": 1.41, "Zr1–C30": 2.55, "C23–C30": 1.42, "C28–C30": 1.42, "Zr1–O36": 2.16, "C32–O36": 1.43}, "bader_charge_e": -0.41, "bader_charges_e": {"Zr1": 2.01, "C2": -0.44, "C6": 0.04, "C10": -0.07, "C11": -0.2, "C13": -0.53, "C15": -0.05, "C17": -0.07, "C19": 0.03, "C23": -0.09, "C24": -0.17, "C26": -0.18, "C28": -0.1, "C30": -0.17, "C32": 0.44, "O36": -1.18}, "work_function_eV": {"clean": 4.93, "with_it": 3.44}, "d_band_centre_of_the_bonded_atoms_when_clean_eV": 1.31, "largest_move_of_a_slab_atom_Å": 0.31, "wavenumbers_cm-1": "107i 34 47 50 67 76 88 94 107 134 142 153 160 168 197 202 208 243 249 265 268 276 297 304 317 330 338 351 376 429 462 572 579 594 603 606 629 632 637 730 774 800 803 810 826 841 848 903 910 919 926 948 959 965 974 1007 1011 1025 1044 1059 1064 1100 1108 1128 1133 1166 1224 1232 1240 1326 1347 1353 1362 1365 1374 1385 1388 1396 1401 1412 1417 1420 1429 1435 1436 1447 1485 1515 2144 2856 2880 2914 2938 2939 2949 2975 2986 2999 3023 3025 3031 3082 3106 3119 3121 3123 3135 3178", "structure_Å": "Zr1 0.00 0.00 2.57; C2 2.28 -0.37 2.56; H3 2.53 -1.03 1.71; H4 2.94 0.51 2.50; H5 2.51 -0.93 3.48; C6 -2.11 -2.71 4.39; H7 -1.71 -2.41 5.37; H8 -3.01 -2.11 4.17; H9 -2.43 -3.76 4.49; C10 -1.09 -2.59 3.31; C11 -1.31 -2.10 2.03; H12 -2.27 -1.80 1.62; C13 -0.11 -2.40 1.18; H14 0.27 -1.39 0.73; C15 0.84 -3.00 2.13; H16 1.86 -3.29 1.86; C17 0.26 -3.11 3.37; H18 0.72 -3.54 4.26; C19 -1.86 3.06 3.65; H20 -2.88 2.80 3.93; H21 -1.59 4.00 4.15; H22 -1.84 3.26 2.56; C23 -0.88 2.00 4.04; C24 -1.13 0.78 4.72; H25 -2.11 0.40 5.00; C26 0.12 0.17 5.05; H27 0.25 -0.75 5.61; C28 1.14 1.02 4.58; H29 2.21 0.87 4.70; C30 0.54 2.11 3.90; H31 1.06 2.93 3.41; C32 -2.95 0.72 1.95; H33 -3.49 1.64 1.66; H34 -2.90 0.65 3.04; H35 -3.55 -0.13 1.57; O36 -1.65 0.71 1.36; Si(s) 1.21 1.18 0.11; Si(s) -0.60 -3.47 -0.52; Zr(s) 1.28 -1.43 -1.18; Zr(s) -1.51 1.00 -0.88"}}, "notes": ["Zr(CH3O)(MeCp)2(CH3)* is taken as it lands from the gas, with no full bond from its Zr to the slab. A form with one may be much lower, and may be the one in which it lands on another face.", "Whatever has over nine atoms other than H is in a wider cell than the rest. Each energy is taken against its own cell's clean slab."], "run_times": ["a search for a fragment's poses with the learned potential PET-MAD (126 atoms): 1,315 s on 16 vCPUs (Intel Xeon).", "a search for a step's saddles with the learned potential PET-MAD (126 atoms): 8,795 s on 16 vCPUs (Intel Xeon).", "rev-vdW-DF2 search for a saddle and its ends in our DFT code, with the learned potential PET-MAD choosing the steps, 2 runs (126 atoms): 1,143 to 2,423 s each on 16 vCPUs (AMD EPYC).", "rev-vdW-DF2 relaxation of a slab in our DFT code (90 atoms): 52 s on 16 vCPUs (AMD EPYC).", "rev-vdW-DF2 single point on a slab in our DFT code, with a search for lower electronic states, 3 runs (90 to 126 atoms): 37 to 385 s each on 16 vCPUs (AMD EPYC, Intel Xeon).", "r²SCAN+rVV10 single point on a slab in our DFT code, with a search for lower electronic states, 2 runs (90 to 126 atoms): 193 to 324 s each on 16 vCPUs (Intel Xeon).", "optB88-vdW single point on a slab in our DFT code, with a search for lower electronic states, 2 runs (90 to 126 atoms): 37 to 85 s each on 16 vCPUs (AMD EPYC, Intel Xeon).", "RPBE single point on a slab in our DFT code, with a search for lower electronic states, 2 runs (90 to 126 atoms): 56 to 80 s each on 16 vCPUs (Intel Xeon).", "searches for saddles and their ends with a learned potential, and not DFT (126 atoms): 29 s on one shared H100.", "rev-vdW-DF2 relaxation of a held top in our DFT code, with the learned potential PET-MAD choosing the steps (126 atoms): 199 s on 16 vCPUs (Intel Xeon).", "rev-vdW-DF2 force constants of an adsorbate by finite differences in our DFT code, 6 runs (126 atoms): 629 to 1,738 s each on 16 vCPUs (AMD EPYC)."]}